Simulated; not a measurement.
{"material": "NiBi₂ on AlGaAs₂(110)", "family": "metallic compounds on III–V and II–VI semiconductors", "design": {"semiconductor": "AlGaAs2", "face": "(110)", "contact": "NiBi2"}, "name": "NiBi₂ on AlGaAs₂(110)", "semiconductor": "AlGaAs2", "semiconductor_face": "(110)", "contact": "NiBi2", "contact_structure": "relaxed from COD 4003075", "contact_space_group": "C2/m", "spin": "none, so any magnetic order is left out", "terminating_element": null, "segregated_element": null, "method": "Periodic cells of alternating semiconductor and contact, each with two interfaces and its own orientation of the contact, which takes the strain. The learned potential PET-MAD chose each cell's endings and arrangement. Our DFT code then relaxed all but the semiconductor's middle in r²SCAN (PAW, 480 eV). A barrier joins r²SCAN's Fermi level to the bulk's HSE06 band edges through the electrostatic potential in that middle, with spin–orbit coupling in the valence edge. It and the interface energy are means of the cell's two interfaces. The interface energy is against the bulk semiconductor and the strained contact, whose strain energy is the learned potential's, at the chemical potentials given, which are in the middle of any range that is left free, and against the pure element for any added atoms. That with no reservoir has each cell at the potentials that favour it least, of those that the two crystals allow with the difference between the two mixed elements held as given. A relaxation has settled once its forces are under 0.12 eV/Å and the next step promises under 0.03 eV, or once they are under 0.35 eV/Å and two steps have gained under 0.03 eV.", "check_against_measurements": {"summary": "This method failed its comparison with measurements on such contacts. Against 47 published barriers of cleanly laid contacts on III–V crystals, nearly all pure metals and two on an antimony-covered face, it was 0.30 eV off (root mean square), and 0.19 eV too low on average. The difference between two contacts on one crystal was 0.22 eV off, which is worse than the 0.17 eV of predicting none, though the difference between two semiconductors under one metal did beat that. These compounds, the ordered alloys and interface energies are unchecked. So these values are this method's, and aren't known to be a real contact's.", "properties": {}}, "notes": ["arsenic's chemical potential is against its layers as r²SCAN relaxed them, which lie much further apart than in grey arsenic", "every interface is clean and at 0 K; the search lets the outer 3 to 4 Å of each crystal mix, which for a reactive metal can take up most or all of the contact, as that may be only 11 Å thick", "the search is short and can miss the lowest arrangement, and the barriers have no image lowering or band bending", "the k-mesh is shifted to leave out the zone's centre, so states at a band's very edge aren't sampled; a negative barrier means that the Fermi level lies in the band, and its size is rough", "VASP supplied the band edges' small steps from the k-mesh to the true extrema, and the spin–orbit shift", "the two mixed elements' chemical potentials differ as the energies of formation of AlAs and GaAs do, or as nearly as the contact allows", "AlGaAs₂ is an ordered crystal, which stands for the alloy with equal parts", "a parent compound's calculated gap is 0.2 to 0.4 eV too narrow, so this crystal's is probably narrower than the real alloy's"], "electron_barrier_eV": 0.96, "hole_barrier_eV": 0.78, "hse06_band_gap_eV": 1.74, "interface_energy_J_per_m2": 0.67, "interface_energy_with_no_reservoir_J_per_m2": 0.67, "values_are": "means over the cells", "cells_without_a_result": 0, "barrier_standard_error_eV": 0.08, "barrier_standard_error_is": "from the difference between a cell's two interfaces", "chemical_potentials_against_the_elements_eV": {"Al": -0.79, "Ga": -0.45, "As": -0.45, "Ni": 0.02, "Bi": 0.02}, "cells": [{"contact_face": "(100)", "contact_strains_percent": [2.1, -1.3], "area_angstrom2": 68.3, "formula": "Al21As45Bi36Ga24Ni12", "electron_barrier_eV": 1.04, "hole_barrier_eV": 0.69, "interface_energy_J_per_m2": 0.55, "k_mesh": [4, 4, 1], "largest_force_eV_per_angstrom": 0.051, "relaxation_settled": true, "thickest_mixed_layer_angstrom": 0.0, "contact_atoms": 48, "contact_atoms_over_3.6_angstrom_from_the_semiconductors": 36, "structure_from_the_learned_potential": {"lattice_angstrom": [[4.015, 5.667, 0.0], [-8.029, 5.667, 0.0], [-2.099, 3.907, 50.479]], "species": ["Bi", "Bi", "Bi", "Bi", "Bi", "Bi", "As", "Ga", "Ga", "As", "Ga", "As", "Al", "Al", "Al", "As", "As", "As", "As", "As", "As", "Ga", "Ga", "Ga", "Al", "Al", "Al", "As", "As", "As", "Ga", "As", "Ga", "As", "Ga", "As", "Al", "Al", "Al", "As", "As", "As", "Ga", "As", "Ga", "As", "Ga", "As", "Al", "Al", "Al", "As", "As", "As", "Ga", "As", "Ga", "As", "Ga", "As", "Al", "Al", "Al", "As", "As", "As", "Ga", "As", "Ga", "As", "Ga", "As", "As", "As", "As", "Al", "Al", "Al", "Ga", "Ga", "Ga", "As", "As", "As", "As", "As", "As", "Al", "Al", "Al", "Ga", "As", "As", "Ga", "As", "Ga", "Bi", "Bi", "Bi", "Bi", "Bi", "Bi", "Bi", "Bi", "Bi", "Bi", "Bi", "Bi", "Ni", "Ni", "Ni", "Ni", "Ni", "Ni", "Bi", "Bi", "Bi", "Bi", "Bi", "Bi", "Bi", "Bi", "Bi", "Bi", "Bi", "Bi", "Ni", "Ni", "Ni", "Ni", "Ni", "Ni", "Bi", "Bi", "Bi", "Bi", "Bi", "Bi"], "cartesian_positions_angstrom": [[-6.012, 8.028, -16.605], [0.021, 4.585, -16.611], [-4.005, 4.621, -16.633], [-2.017, 2.389, -16.581], [-1.99, 8.067, -16.572], [-4.022, 10.258, -16.599], [-6.01, 7.059, -14.018], [0.01, 5.621, -14.05], [-4.003, 5.614, -14.065], [2.017, 7.068, -14.01], [-4.006, 11.287, -14.052], [-1.997, 7.058, -13.999], [-6.017, 8.509, -12.039], [-2.006, 2.85, -12.032], [-2.002, 8.509, -12.028], [0.006, 4.232, -12.039], [-4.01, 9.898, -12.04], [-4.013, 4.235, -12.043], [-6.017, 7.083, -10.046], [2.011, 7.084, -10.045], [-2.002, 7.083, -10.039], [0.004, 5.664, -10.029], [-4.011, 11.331, -10.031], [-4.01, 5.664, -10.032], [-6.021, 8.496, -8.031], [-2.007, 2.83, -8.03], [-2.006, 8.498, -8.028], [0.001, 4.238, -8.031], [-4.014, 4.24, -8.033], [-4.014, 9.906, -8.032], [-4.015, 5.667, -6.022], [-2.007, 7.089, -6.022], [4.015, 5.667, -6.022], [-6.022, 7.089, -6.022], [0.0, 5.667, -6.022], [-2.007, 1.422, -6.022], [-2.007, 8.5, -4.015], [2.007, 2.833, -4.015], [-2.007, 2.833, -4.015], [-4.015, 4.245, -4.015], [-4.015, 9.911, -4.015], [0.0, 4.245, -4.015], [-4.015, 5.667, -2.007], [-2.007, 7.089, -2.007], [4.015, 5.667, -2.007], [-6.022, 7.089, -2.007], [0.0, 5.667, -2.007], [-2.007, 1.422, -2.007], [-2.007, 8.5, 0.0], [-6.022, 8.5, 0.0], [-2.007, 2.833, 0.0], [-4.015, 4.245, 0.0], [-4.015, 9.911, 0.0], [0.0, 4.245, 0.0], [-4.015, 5.667, 2.007], [-2.007, 7.089, 2.007], [4.015, 5.667, 2.007], [-6.022, 7.089, 2.007], [0.0, 5.667, 2.007], [-2.007, 1.422, 2.007], [-2.007, 8.5, 4.015], [-6.022, 8.5, 4.015], [-2.007, 2.833, 4.015], [-4.015, 4.245, 4.015], [-4.015, 9.911, 4.015], [0.0, 4.245, 4.015], [-4.015, 5.667, 6.022], [-2.007, 7.089, 6.022], [4.015, 5.667, 6.022], [-6.022, 7.089, 6.022], [0.0, 5.667, 6.022], [-2.007, 1.422, 6.022], [-4.019, 9.905, 8.032], [-0.004, 4.239, 8.034], [-4.019, 4.239, 8.035], [-2.012, 2.831, 8.028], [-2.011, 8.497, 8.028], [-6.026, 8.497, 8.029], [-4.02, 11.331, 10.029], [-0.005, 5.663, 10.033], [-4.021, 5.664, 10.035], [2.002, 7.083, 10.042], [-2.012, 7.082, 10.04], [-6.027, 7.083, 10.044], [-4.022, 9.9, 12.036], [-0.008, 4.231, 12.043], [-4.026, 4.236, 12.048], [-2.015, 8.51, 12.028], [-2.019, 2.847, 12.031], [-6.029, 8.511, 12.035], [-4.023, 11.298, 14.038], [-2.011, 7.052, 13.998], [1.997, 7.068, 14.008], [-0.001, 5.61, 14.061], [-6.026, 7.068, 14.02], [-4.024, 5.616, 14.069], [-4.022, 10.269, 16.584], [-2.02, 8.047, 16.563], [0.01, 4.596, 16.625], [-2.014, 2.388, 16.591], [-6.014, 8.048, 16.603], [-4.035, 4.599, 16.64], [-3.309, 8.758, 20.081], [-0.63, 1.213, 20.033], [-1.989, 5.003, 20.054], [1.535, 4.091, 20.77], [0.209, 7.879, 20.763], [-5.174, 5.987, 20.781], [-3.885, 10.692, 21.848], [-1.211, 3.136, 21.837], [-2.563, 6.906, 21.872], [-4.844, 8.225, 22.229], [1.869, 6.344, 22.2], [-3.501, 4.448, 22.218], [-2.045, 9.212, 23.104], [0.624, 1.662, 23.094], [-0.707, 5.435, 23.083], [2.695, 4.52, 24.037], [-2.654, 2.62, 24.033], [-4.002, 6.391, 24.05], [-7.026, 5.339, 26.43], [-0.336, 3.452, 26.434], [-1.679, 7.245, 26.43], [1.724, 6.313, 27.361], [-3.602, 4.429, 27.384], [-4.954, 8.198, 27.381], [0.499, 1.622, 28.258], [-0.84, 5.407, 28.246], [-2.163, 9.188, 28.265], [-4.463, 10.503, 28.604], [-1.781, 2.943, 28.63], [-3.112, 6.73, 28.628], [-5.837, 5.773, 29.69], [0.817, 3.868, 29.695], [-0.489, 7.643, 29.696], [-1.027, 1.061, 30.406], [-2.337, 4.875, 30.439], [-3.692, 8.667, 30.414]]}, "structure_relaxed_in_r2scan": {"lattice_angstrom": [[4.015, 5.667, 0.0], [-8.029, 5.667, 0.0], [-2.037, 3.861, 50.382]], "species": ["Bi", "Bi", "Bi", "Bi", "Bi", "Bi", "As", "Ga", "Ga", "As", "Ga", "As", "Al", "Al", "Al", "As", "As", "As", "As", "As", "As", "Ga", "Ga", "Ga", "Al", "Al", "Al", "As", "As", "As", "Ga", "As", "Ga", "As", "Ga", "As", "Al", "Al", "Al", "As", "As", "As", "Ga", "As", "Ga", "As", "Ga", "As", "Al", "Al", "Al", "As", "As", "As", "Ga", "As", "Ga", "As", "Ga", "As", "Al", "Al", "Al", "As", "As", "As", "Ga", "As", "Ga", "As", "Ga", "As", "As", "As", "As", "Al", "Al", "Al", "Ga", "Ga", "Ga", "As", "As", "As", "As", "As", "As", "Al", "Al", "Al", "Ga", "As", "As", "Ga", "As", "Ga", "Bi", "Bi", "Bi", "Bi", "Bi", "Bi", "Bi", "Bi", "Bi", "Bi", "Bi", "Bi", "Ni", "Ni", "Ni", "Ni", "Ni", "Ni", "Bi", "Bi", "Bi", "Bi", "Bi", "Bi", "Bi", "Bi", "Bi", "Bi", "Bi", "Bi", "Ni", "Ni", "Ni", "Ni", "Ni", "Ni", "Bi", "Bi", "Bi", "Bi", "Bi", "Bi"], "cartesian_positions_angstrom": [[-6.023, 8.01, -16.601], [0.028, 4.591, -16.636], [-4.016, 4.619, -16.66], [-2.018, 2.391, -16.568], [-1.997, 8.039, -16.561], [-4.015, 10.244, -16.628], [-6.013, 7.051, -14.001], [0.015, 5.624, -14.059], [-4.002, 5.612, -14.08], [2.02, 7.062, -13.986], [-4.004, 11.282, -14.068], [-1.994, 7.046, -13.969], [-6.014, 8.516, -12.04], [-2.002, 2.859, -12.03], [-1.998, 8.516, -12.023], [0.009, 4.242, -12.03], [-4.009, 9.907, -12.032], [-4.012, 4.245, -12.036], [-6.016, 7.087, -10.044], [2.014, 7.088, -10.041], [-2.002, 7.086, -10.033], [0.005, 5.669, -10.035], [-4.01, 11.335, -10.038], [-4.011, 5.669, -10.039], [-6.021, 8.499, -8.033], [-2.007, 2.833, -8.031], [-2.007, 8.501, -8.028], [0.002, 4.247, -8.029], [-4.013, 4.249, -8.03], [-4.013, 9.916, -8.03], [-4.015, 5.667, -6.022], [-2.007, 7.089, -6.022], [4.015, 5.667, -6.022], [-6.022, 7.089, -6.022], [0.0, 5.667, -6.022], [-2.007, 1.422, -6.022], [-2.007, 8.5, -4.015], [2.007, 2.833, -4.015], [-2.007, 2.833, -4.015], [-4.015, 4.245, -4.015], [-4.015, 9.911, -4.015], [0.0, 4.245, -4.015], [-4.015, 5.667, -2.007], [-2.007, 7.089, -2.007], [4.015, 5.667, -2.007], [-6.022, 7.089, -2.007], [0.0, 5.667, -2.007], [-2.007, 1.422, -2.007], [-2.007, 8.5, 0.0], [-6.022, 8.5, 0.0], [-2.007, 2.833, 0.0], [-4.015, 4.245, 0.0], [-4.015, 9.911, 0.0], [0.0, 4.245, 0.0], [-4.015, 5.667, 2.007], [-2.007, 7.089, 2.007], [4.015, 5.667, 2.007], [-6.022, 7.089, 2.007], [0.0, 5.667, 2.007], [-2.007, 1.422, 2.007], [-2.007, 8.5, 4.015], [-6.022, 8.5, 4.015], [-2.007, 2.833, 4.015], [-4.015, 4.245, 4.015], [-4.015, 9.911, 4.015], [0.0, 4.245, 4.015], [-4.015, 5.667, 6.022], [-2.007, 7.089, 6.022], [4.015, 5.667, 6.022], [-6.022, 7.089, 6.022], [0.0, 5.667, 6.022], [-2.007, 1.422, 6.022], [-4.017, 9.915, 8.029], [-0.003, 4.249, 8.031], [-4.018, 4.25, 8.033], [-2.011, 2.833, 8.033], [-2.01, 8.499, 8.033], [-6.025, 8.5, 8.034], [-4.017, 11.337, 10.037], [-0.002, 5.668, 10.042], [-4.018, 5.669, 10.045], [2.005, 7.088, 10.042], [-2.008, 7.088, 10.043], [-6.023, 7.089, 10.046], [-4.017, 9.912, 12.032], [-0.004, 4.242, 12.04], [-4.02, 4.246, 12.045], [-2.009, 8.518, 12.036], [-2.013, 2.854, 12.036], [-6.022, 8.52, 12.042], [-4.019, 11.293, 14.062], [-2.004, 7.049, 13.992], [2.0, 7.061, 13.993], [0.004, 5.611, 14.081], [-6.021, 7.058, 14.005], [-4.013, 5.614, 14.093], [-4.021, 10.263, 16.62], [-2.031, 8.03, 16.577], [0.004, 4.593, 16.656], [-2.036, 2.387, 16.588], [-6.03, 8.035, 16.595], [-4.043, 4.61, 16.682], [-3.357, 8.741, 20.068], [-0.665, 1.217, 20.035], [-2.009, 4.995, 20.058], [1.522, 4.088, 20.767], [0.189, 7.87, 20.767], [-5.2, 5.978, 20.784], [-3.916, 10.677, 21.821], [-1.246, 3.123, 21.827], [-2.606, 6.888, 21.86], [-4.824, 8.246, 22.266], [1.886, 6.362, 22.227], [-3.491, 4.465, 22.236], [-2.053, 9.23, 23.103], [0.627, 1.682, 23.092], [-0.713, 5.454, 23.091], [2.706, 4.537, 24.067], [-2.657, 2.633, 24.062], [-4.001, 6.399, 24.088], [-7.019, 5.334, 26.384], [-0.348, 3.441, 26.39], [-1.687, 7.245, 26.384], [1.71, 6.294, 27.34], [-3.606, 4.422, 27.371], [-4.966, 8.184, 27.353], [0.485, 1.613, 28.209], [-0.86, 5.392, 28.194], [-2.177, 9.185, 28.239], [-4.433, 10.521, 28.59], [-1.761, 2.96, 28.641], [-3.073, 6.759, 28.626], [-5.825, 5.789, 29.681], [0.819, 3.886, 29.686], [-0.464, 7.66, 29.675], [-0.987, 1.078, 30.38], [-2.299, 4.903, 30.424], [-3.69, 8.671, 30.385]]}}, {"contact_face": "(100)", "contact_strains_percent": [1.9, -1.1], "area_angstrom2": 45.5, "formula": "Al14As28Bi20Ga14Ni13", "electron_barrier_eV": 0.84, "hole_barrier_eV": 0.9, "interface_energy_J_per_m2": 0.72, "rough_electron_barriers_at_the_semiconductors_upper_and_lower_faces_from_the_field_in_its_middle_eV": [0.64, 1.05], "k_mesh": [4, 4, 1], "largest_force_eV_per_angstrom": 0.05, "relaxation_settled": true, "thickest_mixed_layer_angstrom": 0.4, "contact_atoms": 33, "contact_atoms_over_3.6_angstrom_from_the_semiconductors": 20, "structure_from_the_learned_potential": {"lattice_angstrom": [[4.015, 5.667, 0.0], [-4.015, 5.667, 0.0], [1.714, 0.925, 44.897]], "species": ["Bi", "Bi", "Ni", "Ni", "Ni", "Ni", "Bi", "Bi", "Bi", "Bi", "As", "As", "Ga", "Ga", "Al", "Al", "As", "As", "As", "As", "Ga", "Ga", "Al", "Al", "As", "As", "Ga", "As", "Ga", "As", "Al", "Al", "As", "As", "Ga", "As", "Ga", "As", "Al", "Al", "As", "As", "Ga", "As", "Ga", "As", "Al", "Al", "As", "As", "Ga", "As", "Ga", "As", "As", "As", "Al", "Al", "Ga", "Ga", "As", "As", "As", "As", "Ni", "Al", "Al", "Ni", "Ni", "Ni", "Ni", "Bi", "Bi", "Bi", "Bi", "Bi", "Bi", "Bi", "Bi", "Ni", "Ni", "Ni", "Ni", "Bi", "Bi", "Bi", "Bi", "Bi", "Bi"], "cartesian_positions_angstrom": [[0.012, 8.762, -19.626], [0.012, 3.096, -19.627], [0.009, 5.93, -18.514], [0.009, 11.596, -18.516], [-1.998, 4.196, -18.165], [2.016, 4.196, -18.166], [2.016, 7.201, -17.246], [-2.0, 7.2, -17.246], [0.009, 10.014, -16.38], [0.01, 4.348, -16.379], [-1.998, 7.184, -14.165], [2.016, 7.184, -14.165], [0.008, 5.825, -13.872], [0.008, 11.492, -13.872], [-2.002, 8.495, -12.085], [2.012, 8.495, -12.085], [0.005, 4.231, -12.033], [0.005, 9.9, -12.033], [2.013, 7.092, -10.057], [-2.004, 7.092, -10.056], [0.004, 5.665, -10.022], [0.004, 11.33, -10.02], [2.008, 8.494, -8.036], [-2.006, 8.494, -8.036], [0.001, 4.238, -8.026], [0.002, 9.903, -8.023], [4.015, 5.667, -6.022], [-2.007, 7.089, -6.022], [0.0, 5.667, -6.022], [2.007, 7.089, -6.022], [2.007, 2.833, -4.015], [2.007, 8.5, -4.015], [0.0, 9.911, -4.015], [0.0, 4.245, -4.015], [4.015, 5.667, -2.007], [-2.007, 7.089, -2.007], [0.0, 5.667, -2.007], [2.007, 7.089, -2.007], [-2.007, 8.5, 0.0], [2.007, 8.5, 0.0], [0.0, 9.911, 0.0], [0.0, 4.245, 0.0], [4.015, 5.667, 2.007], [-2.007, 7.089, 2.007], [0.0, 5.667, 2.007], [2.007, 7.089, 2.007], [-2.007, 8.5, 4.015], [2.007, 8.5, 4.015], [0.0, 9.911, 4.015], [0.0, 4.245, 4.015], [4.015, 5.667, 6.022], [-2.007, 7.089, 6.022], [0.0, 5.667, 6.022], [2.007, 7.089, 6.022], [-0.009, 4.198, 7.976], [-0.003, 9.884, 8.008], [1.994, 8.479, 8.048], [-1.998, 8.477, 8.063], [0.035, 5.704, 9.844], [-0.031, 11.349, 9.937], [2.007, 7.113, 10.093], [-2.041, 7.092, 10.146], [-0.306, 4.156, 11.835], [-0.278, 10.116, 12.064], [-0.502, 6.434, 12.16], [-2.24, 8.113, 12.47], [1.78, 7.51, 12.593], [1.652, 4.849, 13.205], [-2.234, 4.352, 13.234], [-0.175, 8.444, 13.649], [-0.22, 2.916, 13.749], [3.844, 6.047, 14.422], [-0.366, 5.88, 14.671], [1.833, 3.244, 15.479], [1.733, 8.697, 15.58], [1.735, 5.628, 17.978], [-2.309, 5.61, 17.972], [-0.274, 2.891, 18.834], [-0.288, 8.531, 18.84], [-0.291, 5.781, 19.783], [3.728, 5.788, 19.795], [1.724, 4.07, 20.164], [-2.296, 4.062, 20.157], [1.719, 6.954, 21.136], [-2.293, 6.952, 21.139], [-0.289, 4.216, 21.971], [-0.286, 9.884, 21.974], [-0.282, 6.746, 24.546], [-0.283, 1.079, 24.546]]}, "structure_relaxed_in_r2scan": {"lattice_angstrom": [[4.015, 5.667, 0.0], [-4.015, 5.667, 0.0], [1.717, 0.933, 45.034]], "species": ["Bi", "Bi", "Ni", "Ni", "Ni", "Ni", "Bi", "Bi", "Bi", "Bi", "As", "As", "Ga", "Ga", "Al", "Al", "As", "As", "As", "As", "Ga", "Ga", "Al", "Al", "As", "As", "Ga", "As", "Ga", "As", "Al", "Al", "As", "As", "Ga", "As", "Ga", "As", "Al", "Al", "As", "As", "Ga", "As", "Ga", "As", "Al", "Al", "As", "As", "Ga", "As", "Ga", "As", "As", "As", "Al", "Al", "Ga", "Ga", "As", "As", "As", "As", "Ni", "Al", "Al", "Ni", "Ni", "Ni", "Ni", "Bi", "Bi", "Bi", "Bi", "Bi", "Bi", "Bi", "Bi", "Ni", "Ni", "Ni", "Ni", "Bi", "Bi", "Bi", "Bi", "Bi", "Bi"], "cartesian_positions_angstrom": [[0.012, 8.759, -19.75], [0.011, 3.106, -19.741], [0.014, 5.941, -18.659], [0.013, 11.609, -18.652], [-1.996, 4.276, -18.279], [2.02, 4.276, -18.279], [2.016, 7.23, -17.328], [-1.989, 7.23, -17.329], [0.012, 10.161, -16.474], [0.011, 4.49, -16.477], [-2.003, 7.169, -14.118], [2.013, 7.169, -14.118], [0.005, 5.83, -13.808], [0.005, 11.487, -13.817], [-2.003, 8.471, -12.053], [2.01, 8.471, -12.053], [0.004, 4.202, -11.998], [0.004, 9.87, -11.997], [2.01, 7.076, -10.032], [-2.004, 7.076, -10.031], [0.003, 5.656, -10.015], [0.003, 11.323, -10.015], [2.009, 8.492, -8.03], [-2.006, 8.492, -8.03], [0.002, 4.238, -8.014], [0.002, 9.906, -8.014], [4.015, 5.667, -6.022], [-2.007, 7.089, -6.022], [0.0, 5.667, -6.022], [2.007, 7.089, -6.022], [2.007, 2.833, -4.015], [2.007, 8.5, -4.015], [0.0, 9.911, -4.015], [0.0, 4.245, -4.015], [4.015, 5.667, -2.007], [-2.007, 7.089, -2.007], [0.0, 5.667, -2.007], [2.007, 7.089, -2.007], [-2.007, 8.5, 0.0], [2.007, 8.5, 0.0], [0.0, 9.911, 0.0], [0.0, 4.245, 0.0], [4.015, 5.667, 2.007], [-2.007, 7.089, 2.007], [0.0, 5.667, 2.007], [2.007, 7.089, 2.007], [-2.007, 8.5, 4.015], [2.007, 8.5, 4.015], [0.0, 9.911, 4.015], [0.0, 4.245, 4.015], [4.015, 5.667, 6.022], [-2.007, 7.089, 6.022], [0.0, 5.667, 6.022], [2.007, 7.089, 6.022], [0.012, 4.216, 7.987], [0.008, 9.88, 7.998], [2.018, 8.492, 8.043], [-1.986, 8.471, 8.073], [0.076, 5.723, 9.865], [-0.012, 11.315, 9.95], [2.052, 7.117, 10.066], [-2.029, 7.07, 10.144], [-0.352, 4.083, 11.811], [-0.306, 10.052, 12.067], [-0.523, 6.374, 12.159], [-2.271, 8.113, 12.439], [1.748, 7.503, 12.573], [1.623, 4.813, 13.185], [-2.273, 4.333, 13.239], [-0.213, 8.368, 13.665], [-0.251, 2.894, 13.774], [3.804, 6.017, 14.417], [-0.389, 5.822, 14.669], [1.815, 3.286, 15.491], [1.669, 8.729, 15.61], [1.735, 5.66, 17.89], [-2.303, 5.608, 17.9], [-0.272, 2.927, 18.785], [-0.296, 8.562, 18.81], [-0.288, 5.786, 19.749], [3.736, 5.788, 19.751], [1.723, 4.155, 20.129], [-2.29, 4.14, 20.123], [1.732, 6.98, 21.113], [-2.297, 6.988, 21.125], [-0.283, 4.309, 21.949], [-0.282, 9.981, 21.948], [-0.282, 6.753, 24.581], [-0.271, 1.089, 24.584]]}}, {"contact_face": "(11-1)", "contact_strains_percent": [2.2, -0.3], "area_angstrom2": 45.5, "formula": "Al14As30Bi16Ga16Ni6", "electron_barrier_eV": 0.99, "hole_barrier_eV": 0.75, "interface_energy_J_per_m2": 0.74, "rough_electron_barriers_at_the_semiconductors_upper_and_lower_faces_from_the_field_in_its_middle_eV": [1.14, 0.85], "k_mesh": [4, 4, 1], "largest_force_eV_per_angstrom": 0.089, "relaxation_settled": true, "thickest_mixed_layer_angstrom": 0.0, "contact_atoms": 22, "contact_atoms_over_3.6_angstrom_from_the_semiconductors": 15, "structure_from_the_learned_potential": {"lattice_angstrom": [[4.015, 5.667, 0.0], [-4.015, 5.667, 0.0], [-1.059, -2.07, 43.098]], "species": ["Ni", "Ni", "Bi", "Bi", "Bi", "Bi", "As", "Ga", "Ga", "As", "Al", "As", "Al", "As", "As", "As", "Ga", "Ga", "Al", "Al", "As", "As", "Ga", "As", "Ga", "As", "Al", "Al", "As", "As", "Ga", "As", "Ga", "As", "Al", "Al", "As", "As", "Ga", "As", "Ga", "As", "Al", "Al", "As", "As", "Ga", "As", "Ga", "As", "As", "As", "Al", "Al", "Ga", "Ga", "As", "As", "As", "As", "Al", "Al", "Ga", "Ga", "As", "As", "Bi", "Bi", "Bi", "Bi", "Ni", "Ni", "Bi", "Bi", "Bi", "Bi", "Ni", "Ni", "Bi", "Bi", "Bi", "Bi"], "cartesian_positions_angstrom": [[1.693, 3.578, -18.336], [-0.448, 7.365, -17.904], [-3.071, 6.692, -17.515], [-0.186, 4.919, -16.784], [1.875, 8.019, -16.566], [-1.047, 9.187, -15.977], [-1.981, 7.152, -14.104], [-0.012, 5.667, -14.059], [0.015, 11.337, -14.087], [2.006, 7.052, -13.989], [-2.001, 8.49, -12.039], [0.007, 4.236, -12.071], [2.013, 8.525, -12.019], [0.009, 9.916, -12.061], [-2.001, 7.09, -10.036], [2.015, 7.085, -10.042], [0.004, 5.669, -10.047], [0.009, 11.336, -10.029], [-2.005, 8.501, -8.023], [2.009, 8.498, -8.026], [0.002, 4.243, -8.042], [0.003, 9.907, -8.031], [4.015, 5.667, -6.022], [-2.007, 7.089, -6.022], [0.0, 5.667, -6.022], [2.007, 7.089, -6.022], [2.007, 2.833, -4.015], [2.007, 8.5, -4.015], [0.0, 9.911, -4.015], [0.0, 4.245, -4.015], [4.015, 5.667, -2.007], [-2.007, 7.089, -2.007], [0.0, 5.667, -2.007], [2.007, 7.089, -2.007], [-2.007, 8.5, 0.0], [2.007, 8.5, 0.0], [0.0, 9.911, 0.0], [0.0, 4.245, 0.0], [4.015, 5.667, 2.007], [-2.007, 7.089, 2.007], [0.0, 5.667, 2.007], [2.007, 7.089, 2.007], [-2.007, 8.5, 4.015], [2.007, 8.5, 4.015], [0.0, 9.911, 4.015], [0.0, 4.245, 4.015], [4.015, 5.667, 6.022], [-2.007, 7.089, 6.022], [0.0, 5.667, 6.022], [2.007, 7.089, 6.022], [-0.009, 4.236, 8.022], [-0.003, 9.91, 8.03], [1.999, 8.494, 8.031], [-2.012, 8.498, 8.036], [-0.017, 5.658, 10.029], [0.001, 11.338, 10.038], [1.994, 7.076, 10.037], [-2.009, 7.105, 10.064], [-0.04, 4.219, 12.029], [0.015, 9.919, 12.053], [-2.007, 8.553, 12.065], [1.978, 8.438, 12.078], [-0.024, 11.475, 13.938], [-0.051, 5.7, 13.988], [-2.013, 7.185, 14.102], [1.955, 7.132, 14.158], [-0.89, 3.744, 16.006], [0.198, 10.432, 16.528], [-1.859, 7.936, 16.914], [0.959, 6.002, 17.461], [-1.662, 5.511, 18.042], [0.193, 3.61, 18.515], [1.685, 8.926, 19.408], [0.225, 1.102, 19.541], [-0.504, 6.036, 20.397], [2.116, 3.769, 20.384], [-0.404, 3.461, 21.227], [-2.695, 7.3, 21.954], [2.821, 6.957, 22.735], [-2.555, 4.717, 22.735], [0.667, 3.951, 23.629], [-0.778, 7.511, 23.768]]}, "structure_relaxed_in_r2scan": {"lattice_angstrom": [[4.015, 5.667, 0.0], [-4.015, 5.667, 0.0], [-1.117, -2.095, 43.133]], "species": ["Ni", "Ni", "Bi", "Bi", "Bi", "Bi", "As", "Ga", "Ga", "As", "Al", "As", "Al", "As", "As", "As", "Ga", "Ga", "Al", "Al", "As", "As", "Ga", "As", "Ga", "As", "Al", "Al", "As", "As", "Ga", "As", "Ga", "As", "Al", "Al", "As", "As", "Ga", "As", "Ga", "As", "Al", "Al", "As", "As", "Ga", "As", "Ga", "As", "As", "As", "Al", "Al", "Ga", "Ga", "As", "As", "As", "As", "Al", "Al", "Ga", "Ga", "As", "As", "Bi", "Bi", "Bi", "Bi", "Ni", "Ni", "Bi", "Bi", "Bi", "Bi", "Ni", "Ni", "Bi", "Bi", "Bi", "Bi"], "cartesian_positions_angstrom": [[1.727, 3.531, -18.391], [-0.432, 7.398, -17.906], [-3.126, 6.681, -17.571], [-0.155, 4.948, -16.832], [1.855, 8.038, -16.528], [-1.05, 9.222, -15.974], [-1.995, 7.136, -14.096], [-0.02, 5.649, -14.069], [-0.014, 11.35, -14.051], [1.984, 7.048, -13.936], [-2.008, 8.48, -12.045], [0.004, 4.233, -12.051], [2.016, 8.524, -12.002], [0.004, 9.91, -12.04], [-2.004, 7.086, -10.035], [2.01, 7.083, -10.029], [0.002, 5.665, -10.049], [0.003, 11.332, -10.031], [-2.007, 8.498, -8.027], [2.01, 8.498, -8.024], [0.002, 4.25, -8.036], [0.002, 9.913, -8.027], [4.015, 5.667, -6.022], [-2.007, 7.089, -6.022], [0.0, 5.667, -6.022], [2.007, 7.089, -6.022], [2.007, 2.833, -4.015], [2.007, 8.5, -4.015], [0.0, 9.911, -4.015], [0.0, 4.245, -4.015], [4.015, 5.667, -2.007], [-2.007, 7.089, -2.007], [0.0, 5.667, -2.007], [2.007, 7.089, -2.007], [-2.007, 8.5, 0.0], [2.007, 8.5, 0.0], [0.0, 9.911, 0.0], [0.0, 4.245, 0.0], [4.015, 5.667, 2.007], [-2.007, 7.089, 2.007], [0.0, 5.667, 2.007], [2.007, 7.089, 2.007], [-2.007, 8.5, 4.015], [2.007, 8.5, 4.015], [0.0, 9.911, 4.015], [0.0, 4.245, 4.015], [4.015, 5.667, 6.022], [-2.007, 7.089, 6.022], [0.0, 5.667, 6.022], [2.007, 7.089, 6.022], [-0.008, 4.244, 8.022], [-0.002, 9.916, 8.022], [2.0, 8.494, 8.03], [-2.011, 8.499, 8.037], [-0.017, 5.661, 10.029], [-0.002, 11.336, 10.028], [1.995, 7.072, 10.024], [-2.014, 7.099, 10.056], [-0.038, 4.217, 12.018], [0.022, 9.907, 12.015], [-2.002, 8.556, 12.044], [1.985, 8.431, 12.064], [-0.033, 11.433, 13.927], [-0.038, 5.713, 13.969], [-2.027, 7.15, 14.044], [1.963, 7.119, 14.12], [-0.876, 3.732, 16.01], [0.181, 10.433, 16.522], [-1.866, 7.903, 16.862], [0.956, 6.0, 17.412], [-1.66, 5.501, 18.025], [0.178, 3.662, 18.549], [1.7, 8.967, 19.455], [0.217, 1.108, 19.6], [-0.51, 6.086, 20.396], [2.116, 3.821, 20.424], [-0.372, 3.474, 21.22], [-2.708, 7.324, 22.015], [2.782, 6.969, 22.706], [-2.528, 4.693, 22.753], [0.703, 3.947, 23.652], [-0.759, 7.482, 23.777]]}}], "run_times": ["structure search with the learned potential PET-MAD, 3 runs (82 to 138 atoms): 313 to 592 s each on 16 vCPUs (AMD EPYC).", "r²SCAN relaxation in our DFT code, 3 runs (82 to 138 atoms): 48 to 136 s each on 16 vCPUs (AMD EPYC).", "r²SCAN single point in our DFT code (138 atoms): 585 s on 60 vCPUs (Intel Xeon).", "r²SCAN single point in our DFT code, 2 runs (82 to 89 atoms): 85 to 99 s each on 16 vCPUs (AMD EPYC)."]}